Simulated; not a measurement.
{"formula": "Sc6CO3N2", "space_group": "C2/m", "property": "electric field gradients and quadrupole couplings", "method": {"name": "r²SCAN", "program": "dft", "known_error": "In our tests on 74 crystals, 83 quadrupole couplings of various elements lay typically 10% from the measured ones, and within 25% four times in five, though small ones can be far off."}, "notes": ["The gradients are for atoms at rest. Vzz is the tensor's principal value of largest size. A coupling is the size of eQVzz/h, for the isotope's tabulated quadrupole moment Q (Stone, IAEA, INDC(NDS)-0833, 2021). A site's number counts its element's sites in the structure's order."], "caution": "Some of these results are doubtful; see the notes after them.", "values": {"sites": {"Sc1": {"Vzz_1e21_V_per_m2": -1.79, "asymmetry": 0.22, "Vzz_axis": "along its bonds to C and O", "isotope": "45Sc", "quadrupole_coupling_size_MHz": 9.51, "highest_NQR_line_MHz": 2.03}, "Sc2": {"Vzz_1e21_V_per_m2": -1.79, "asymmetry": 0.24, "Vzz_axis": "along its bonds to C and O", "isotope": "45Sc", "quadrupole_coupling_size_MHz": 9.54, "highest_NQR_line_MHz": 2.03}, "C": {"Vzz_1e21_V_per_m2": 0.19, "asymmetry": 0.02}, "O1": {"Vzz_1e21_V_per_m2": -0.94, "asymmetry": 0.34, "isotope": "17O", "quadrupole_coupling_size_MHz": 0.582, "highest_NQR_line_MHz": 0.171}, "O2": {"Vzz_1e21_V_per_m2": -0.87, "asymmetry": 0.24, "isotope": "17O", "quadrupole_coupling_size_MHz": 0.536, "highest_NQR_line_MHz": 0.159}, "N": {"Vzz_1e21_V_per_m2": 0.63, "asymmetry": 0.01, "isotope": "14N", "quadrupole_coupling_size_MHz": 0.31, "highest_NQR_line_MHz": 0.233}}}, "structure": {"cell": {"a": 5.509, "b": 9.544, "c": 5.518, "beta": 109.42}, "sites": [["Sc", "4i", 0.2533, 0, 0.7605], ["Sc", "8j", 0.2462, 0.1665, 0.2391], ["C", "2a", 0, 0, 0], ["O", "2d", 0, 0.5, 0.5], ["O", "4h", 0, 0.167, 0.5], ["N", "4g", 0, 0.3334, 0]], "relaxed_in": "r²SCAN", "starting_structure": "a calculated one from the Alexandria database"}, "ground_state": {"method": "r²SCAN", "program": "dft", "energy_above_hull_meV_per_atom": 0, "magnetic_order": "none"}, "notes_on_the_results": {"notes": ["At C, O1, O2 and N, a coarser mesh of k-points may change the gradient by up to a quarter, or by 0.04 × 10²¹ V/m² where it is small."]}, "run_times": {"this_property": ["r²SCAN single point with electric field gradients, 2 runs (12 atoms): 14 s (9×9×9 k-mesh) and 18 s (1,470 k-points) on 16 vCPUs (AMD EPYC)."]}}